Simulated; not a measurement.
{"material": "amorphous HfAl₂O₅", "defect": "C in place of O", "method": "These results are calculated by density functional theory, in the hybrid HSE06 unless a key names another functional. The film is modelled by 6 periodic cells, with no surface, which were chosen from 8 for a low energy and a wide gap. First the learned potential PET-MAD-S 1.6 quenched them from the melt at about 70 K/ps, with springs to keep hot anions from pairing. r²SCAN then aged each by keeping whichever of over 100 local disturbances lowered it, and r²SCAN+rVV10 relaxed it to zero stress. Plain r²SCAN then relaxed its atoms once more. Each site is a random O atom of a cell. The film only relaxes about the defect, and isn't melted or annealed with it, so an impurity that was there during growth may be bonded otherwise. Our plane-wave PAW DFT code relaxed each charge at fixed volume and spin, first in r²SCAN (500 eV) from distorted starts and from the neighbouring charges' structures, and then in HSE06 (450 eV) from the best of those, at the k-point (¼, ¼, ¼), with Γ too for the band edges. Spin–orbit coupling and zero-point motion are left out. Charged cells have Kumagai and Oba's correction, and vertical levels that of Gake et al., both in our own code, with the film's dielectric constants from perturbation theory in r²SCAN, at Γ in one to three of its cells.", "known_error": "In our tests, mostly on vacancies, H and main-group guests in oxides and nitrides, a site's thermodynamic level in HSE06 moved by 0.05 eV in VASP at the same structures (root mean square), by 0.2 in a cell four times as large, and by 0.2 with 60% more starts, which moved a mean of six sites by 0.1. Most hardly moved, and a few by 1 eV or more. Those starts moved HSE06's vertical levels by 0.4 eV, and formation energies in both HSE06 and r²SCAN by 0.2, apart from two sites in Si₃N₄. Where we compared them, HSE06's gaps of such cells lay from about 1.5 eV under measured ones (SiO₂ and AlN) to about 1 over (Nb₂O₅), so whether a level near an edge is in a real film's gap isn't settled.", "check_against_measurements": "In HSE06, eleven vertical levels in amorphous oxides were 0.9 eV from measured absorption, photoemission and detrapping energies (root mean square), which misses our bar of 0.6, though an absorption also has the attraction that these leave out. The error in a change was 1.2 eV, against 2.1 for predicting none. HSE06's thermodynamic levels in two silicate glasses failed against redox potentials in melts: under 80% of pairs were in order, and changes were worse than predicting none. A melt compensates each charge and these cells don't, and the errors follow the defect's charge, by about 1 eV for each unit.", "definitions": "A level is the Fermi level at which two relaxed charges are equal in energy, whatever barrier lies between them. A vertical level keeps the atoms of its first charge, and has no attraction between electron and hole. Each method's edges are its own highest filled and lowest empty levels of the same cell with nothing added. They can be tail states, and they and the film's own traps can lie on the miscoordinated atoms that a fast quench leaves. U is the level at which a charge gains an electron less that at which it loses one. It is given only at sites where every carrier is on or beside the defect, so its mean needn't be the difference of the mean levels. A carrier counts as spread if under about half of it lies in a sphere of 15 atoms' volume. So small a cell can't hold a shallow, hydrogen-like state. A state with no unpaired electron is spin-restricted. Each method has its own state of each charge, which is the lowest that it found, except that one with a spread carrier has to be 0.7 eV lower to count, and one with a carrier trapped elsewhere 0.5 eV. Charges that weren't tried can be lower, as the film itself can trap further carriers. A bond is any contact within 0.45 Å of the covalent radii's sum that no third atom bridges at over 80°. Formation energies have the Fermi level at the method's own valence edge, and exchange atoms with graphite and O₂ molecules. They leave out what the glass itself gained, where undoing the defect shows a gain.", "charges_tried": ["+2", "+1", "0", "−1", "−2"], "sites": 6, "levels": [{"charges": "+2/+1", "above_valence_edge_in_hse06_ev": {"mean": 2.78, "standard_deviation": 0.34, "sites": 6}, "below_conduction_edge_in_hse06_ev": {"mean": 2.95, "standard_deviation": 0.3, "sites": 6}, "above_valence_edge_by_site_in_hse06_ev": [3.29, 2.38, 2.83, 2.69, 3.03, 2.48], "above_valence_edge_in_r2scan_ev": {"mean": 1.86, "standard_deviation": 0.35, "sites": 6}}, {"charges": "+1/0", "above_valence_edge_in_hse06_ev": {"mean": 3.05, "standard_deviation": 0.23, "sites": 6}, "below_conduction_edge_in_hse06_ev": {"mean": 2.68, "standard_deviation": 0.18, "sites": 6}, "above_valence_edge_by_site_in_hse06_ev": [3.31, 3.07, 3.09, 3.17, 3.01, 2.64], "above_valence_edge_in_r2scan_ev": {"mean": 2.23, "standard_deviation": 0.19, "sites": 6}}, {"charges": "0/−1", "above_valence_edge_in_hse06_ev": {"mean": 3.58, "standard_deviation": 0.44, "sites": 6}, "below_conduction_edge_in_hse06_ev": {"mean": 2.15, "standard_deviation": 0.48, "sites": 6}, "above_valence_edge_by_site_in_hse06_ev": [3.37, 3.84, 3.82, 4.19, 3.23, 3.03], "above_valence_edge_in_r2scan_ev": {"mean": 2.63, "standard_deviation": 0.46, "sites": 6}}, {"charges": "−1/−2", "above_valence_edge_in_hse06_ev": {"mean": 3.71, "standard_deviation": 0.77, "sites": 6}, "below_conduction_edge_in_hse06_ev": {"mean": 2.02, "standard_deviation": 0.65, "sites": 6}, "above_valence_edge_by_site_in_hse06_ev": [5.21, 3.39, 3.55, 3.64, 3.45, 3.01], "above_valence_edge_in_r2scan_ev": {"mean": 2.92, "standard_deviation": 0.72, "sites": 6}}, {"charges": "+2/0", "above_valence_edge_in_hse06_ev": {"mean": 2.92, "standard_deviation": 0.25, "sites": 6}, "below_conduction_edge_in_hse06_ev": {"mean": 2.81, "standard_deviation": 0.2, "sites": 6}, "above_valence_edge_by_site_in_hse06_ev": [3.3, 2.73, 2.96, 2.93, 3.02, 2.56], "above_valence_edge_in_r2scan_ev": {"mean": 2.04, "standard_deviation": 0.24, "sites": 6}}, {"charges": "0/−2", "above_valence_edge_in_hse06_ev": {"mean": 3.64, "standard_deviation": 0.44, "sites": 6}, "below_conduction_edge_in_hse06_ev": {"mean": 2.09, "standard_deviation": 0.37, "sites": 6}, "above_valence_edge_by_site_in_hse06_ev": [4.29, 3.61, 3.69, 3.92, 3.34, 3.02], "above_valence_edge_in_r2scan_ev": {"mean": 2.78, "standard_deviation": 0.44, "sites": 6}}], "vertical_levels": [{"from_charge": "+2", "to_charge": "+1", "above_valence_edge_in_hse06_ev": {"mean": 4.53, "standard_deviation": 0.58, "sites": 4}, "below_conduction_edge_in_hse06_ev": {"mean": 1.25, "standard_deviation": 0.58, "sites": 4}, "above_valence_edge_by_site_in_hse06_ev": [5.22, 3.81, null, 4.56, 4.54, null], "notes_on_hse06": ["At 2 of the 6 sites there is no value, as a carrier lay away from the defect, the orbital nearest the gap wasn't the defect's, the changed state wasn't found on it, or a calculation failed. The mean leaves such sites out."]}, {"from_charge": "+1", "to_charge": "+2", "above_valence_edge_in_hse06_ev": {"mean": 1.02, "standard_deviation": 0.39, "sites": 6}, "below_conduction_edge_in_hse06_ev": {"mean": 4.71, "standard_deviation": 0.32, "sites": 6}, "above_valence_edge_by_site_in_hse06_ev": [1.24, 1.1, 0.82, 1.09, 1.49, 0.37]}, {"from_charge": "+1", "to_charge": "0", "above_valence_edge_in_hse06_ev": {"mean": 4.72, "standard_deviation": 0.63, "sites": 6}, "below_conduction_edge_in_hse06_ev": {"mean": 1.01, "standard_deviation": 0.5, "sites": 6}, "above_valence_edge_by_site_in_hse06_ev": [5.69, 4.53, 4.39, 4.3, 5.28, 4.09]}, {"from_charge": "0", "to_charge": "+1", "above_valence_edge_in_hse06_ev": {"mean": 1.28, "standard_deviation": 0.63, "sites": 6}, "below_conduction_edge_in_hse06_ev": {"mean": 4.45, "standard_deviation": 0.72, "sites": 6}, "above_valence_edge_by_site_in_hse06_ev": [0.49, 1.69, 1.75, 2.0, 0.64, 1.11]}, {"from_charge": "0", "to_charge": "−1", "above_valence_edge_in_hse06_ev": {"mean": 5.48, "standard_deviation": 0.83, "sites": 2}, "below_conduction_edge_in_hse06_ev": {"mean": 0.38, "standard_deviation": 1.0, "sites": 2}, "above_valence_edge_by_site_in_hse06_ev": [4.89, null, null, null, 6.06, null], "notes_on_hse06": ["At 4 of the 6 sites there is no value, as a carrier lay away from the defect, the orbital nearest the gap wasn't the defect's, the changed state wasn't found on it, or a calculation failed. The mean leaves such sites out.", "At 1 of the 6 sites it lies within the conduction band."]}, {"from_charge": "−1", "to_charge": "0", "above_valence_edge_in_hse06_ev": {"mean": 1.36, "standard_deviation": 0.26, "sites": 6}, "below_conduction_edge_in_hse06_ev": {"mean": 4.37, "standard_deviation": 0.16, "sites": 6}, "above_valence_edge_by_site_in_hse06_ev": [1.73, 1.39, 1.17, 1.22, 1.61, 1.06]}, {"from_charge": "−1", "to_charge": "−2", "above_valence_edge_in_hse06_ev": {"mean": 4.96, "standard_deviation": 0.68, "sites": 6}, "below_conduction_edge_in_hse06_ev": {"mean": 0.77, "standard_deviation": 0.56, "sites": 6}, "above_valence_edge_by_site_in_hse06_ev": [6.24, 4.68, 4.71, 4.71, 5.15, 4.29], "notes_on_hse06": ["At 1 of the 6 sites it lies within the conduction band."]}, {"from_charge": "−2", "to_charge": "−1", "above_valence_edge_in_hse06_ev": {"mean": 2.47, "standard_deviation": 0.83, "sites": 6}, "below_conduction_edge_in_hse06_ev": {"mean": 3.26, "standard_deviation": 0.74, "sites": 6}, "above_valence_edge_by_site_in_hse06_ev": [4.06, 2.12, 2.38, 2.58, 1.88, 1.82]}], "u_by_charge_in_hse06_ev": {"+1": {"mean": 0.26, "standard_deviation": 0.28, "sites": 6}, "0": {"mean": 0.53, "standard_deviation": 0.37, "sites": 6}, "−1": {"mean": 0.13, "standard_deviation": 0.88, "sites": 6}}, "states_in_hse06": [{"charge": "+2", "sites_by_where_its_carriers_lie": {"on or beside the defect": 6}, "sites_where_it_is_the_lowest_of_the_charges_tried_somewhere_in_the_gap": 6, "sites_by_unpaired_electrons": {"0": 6}, "sites_with_a_new_bond_between_anions": {"C–O": 6}, "bonds_of_the_added_C": {"O": {"mean_number": 1.3, "mean_length_angstrom": 1.38}, "Al": {"mean_number": 1.3, "mean_length_angstrom": 2.1}, "Hf": {"mean_number": 0.8, "mean_length_angstrom": 2.39}}, "formation_energy_in_r2scan_ev": {"mean": 4.53, "standard_deviation": 0.49, "sites": 6}}, {"charge": "+1", "sites_by_where_its_carriers_lie": {"on or beside the defect": 6}, "sites_where_it_is_the_lowest_of_the_charges_tried_somewhere_in_the_gap": 5, "sites_by_unpaired_electrons": {"1": 6}, "sites_by_element_with_most_spin": {"C": 6}, "sites_with_a_new_bond_between_anions": {"C–O": 6}, "spin_on_the_added_C_where_the_state_has_unpaired_electrons": {"mean": 0.61, "standard_deviation": 0.05, "sites": 6}, "bonds_of_the_added_C": {"Al": {"mean_number": 1.7, "mean_length_angstrom": 2.07}, "Hf": {"mean_number": 1.3, "mean_length_angstrom": 2.35}, "O": {"mean_number": 1.0, "mean_length_angstrom": 1.4}}, "formation_energy_in_r2scan_ev": {"mean": 6.39, "standard_deviation": 0.54, "sites": 6}}, {"charge": "0", "sites_by_where_its_carriers_lie": {"on or beside the defect": 6}, "sites_where_it_is_the_lowest_of_the_charges_tried_somewhere_in_the_gap": 6, "sites_by_unpaired_electrons": {"0": 5, "2": 1}, "sites_by_element_with_most_spin": {"C": 1}, "sites_with_a_new_bond_between_anions": {"C–O": 5}, "spin_on_the_added_C_where_the_state_has_unpaired_electrons": {"mean": 1.54, "sites": 1}, "bonds_of_the_added_C": {"Al": {"mean_number": 2.0, "mean_length_angstrom": 2.03}, "Hf": {"mean_number": 1.5, "mean_length_angstrom": 2.29}, "O": {"mean_number": 0.8, "mean_length_angstrom": 1.5}}, "formation_energy_in_r2scan_ev": {"mean": 8.62, "standard_deviation": 0.59, "sites": 6}}, {"charge": "−1", "sites_by_where_its_carriers_lie": {"on or beside the defect": 6}, "sites_where_it_is_the_lowest_of_the_charges_tried_somewhere_in_the_gap": 2, "sites_by_unpaired_electrons": {"1": 6}, "sites_by_element_with_most_spin": {"C": 6}, "spin_on_the_added_C_where_the_state_has_unpaired_electrons": {"mean": 0.75, "standard_deviation": 0.03, "sites": 6}, "bonds_of_the_added_C": {"Al": {"mean_number": 2.0, "mean_length_angstrom": 2.01}, "Hf": {"mean_number": 1.8, "mean_length_angstrom": 2.27}}, "formation_energy_in_r2scan_ev": {"mean": 11.24, "standard_deviation": 0.66, "sites": 6}}, {"charge": "−2", "sites_where_it_is_the_lowest_of_the_charges_tried_somewhere_in_the_gap": 6, "sites_by_unpaired_electrons": {"0": 6}, "bonds_of_the_added_C": {"Al": {"mean_number": 2.0, "mean_length_angstrom": 1.93}, "Hf": {"mean_number": 1.8, "mean_length_angstrom": 2.19}}, "formation_energy_in_r2scan_ev": {"mean": 14.17, "standard_deviation": 1.25, "sites": 6}}], "film": {"cells": 6, "atoms_in_a_cell": {"Al": 28, "Hf": 14, "O": 70}, "atoms_of_all_its_cells_by_number_of_bonds_in_r2scan": {"Al": {"4": 67, "5": 84, "6": 17}, "Hf": {"5": 4, "6": 35, "7": 39, "8": 6}, "O": {"2": 12, "3": 315, "4": 93}}, "density_in_r2scan_rvv10_g_per_cm3": 5.79, "static_dielectric_constant_in_r2scan": 13.41, "electronic_dielectric_constant_in_r2scan": 3.41, "gap_in_hse06_ev": 5.73, "gap_in_r2scan_ev": 4.59, "cells_found_to_trap_one_hole_stably_with_nothing_added_in_hse06": "6 of 6", "level_of_that_hole_above_valence_edge_in_hse06_ev": {"mean": 0.83, "standard_deviation": 0.22, "sites": 6}, "cells_found_to_trap_one_electron_stably_with_nothing_added_in_hse06": "6 of 6", "level_of_that_electron_above_valence_edge_in_hse06_ev": {"mean": 5.22, "standard_deviation": 0.3, "sites": 6}}, "run_times": ["a batch of r²SCAN relaxations in our DFT code, 189 runs (112 atoms): 14 to 994 s each on 16 vCPUs (AMD EPYC, Intel Xeon).", "a batch of r²SCAN single points in our DFT code, 6 runs (112 atoms): 10 to 14 s each on 16 vCPUs (AMD EPYC).", "a batch of HSE06 relaxations in our DFT code, 44 runs (2 to 112 atoms): 22 to 736 s each on 16 vCPUs (AMD EPYC, Intel Xeon).", "a batch of HSE06 single points in our DFT code, 12 runs (112 atoms): 27 to 1,532 s each on 16 vCPUs (AMD EPYC)."]}